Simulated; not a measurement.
{"formula": "Ag6Cu3F14", "space_group": "P3", "property": "magnetic ground state among collinear orders", "method": {"name": "r²SCAN", "program": "dft", "known_error": "On oxides and halides that come out as metals without a U in our tests, it told rightly whether a magnet has a net moment or is an antiferromagnet in 25 of 44, and gave moments to 32 of 38 that have no magnetic order. Its competing phases and elements may have used any of our builds. Put on one zero, their energies agreed within 0.13 meV per atom in nine of ten, but about one magnetic run in fifty ended in another state."}, "notes": ["The moments are spins alone, and a site's is that within a sphere whose radius is about 0.4 of its atom's shortest bond.", "A label such as Ag1 counts that element's sites, in the structure's order.", "Without a U, r²SCAN can turn an insulating oxide or halide with moments into a metal.", "r²SCAN can give a metal moments that are too large, or that the real one lacks, and can choose the wrong order."], "caution": "Some of these results are doubtful; see the notes after them.", "values": {"magnetic_order": "ferromagnetic", "kind_of_order_is_decided_in_this_method": true, "net_moment_μB_per_formula_unit": 5.0, "magnetisation_T": 0.18, "site_moments_μB": {"Ag1": 0.11, "Ag2": 0.14, "Cu1": 0.77, "Cu2": 0.81, "Cu3": 1.11, "F1": 0.08, "F2": 0.07, "F3": 0.09, "F4": 0.1, "F5": 0.13, "F6": 0.13}, "spin_polarisation_at_fermi_level_percent": -100, "whole_band_gap_of_the_insulating_spin_eV": 2.22, "list_of_orders": [{"order": "parallel spins with another filling of the orbitals", "energy_meV_per_magnetic_atom": -12.6}, {"order": "parallel spins", "energy_meV_per_magnetic_atom": 0}, {"order": "spins opposed in none of the Cu2–Cu3 pairs at 4.87 Å, all of the Cu1–Cu3 pairs at 5.11 Å and none of the Cu1–Cu1 pairs at 5.22 Å", "energy_meV_per_magnetic_atom": 4.4}, {"order": "spins opposed in all of the Cu2–Cu3 pairs at 4.87 Å, all of the Cu1–Cu3 pairs at 5.11 Å and none of the Cu1–Cu1 pairs at 5.22 Å", "energy_meV_per_magnetic_atom": 10.8}]}, "structure": {"cell": {"a": 8.373, "c": 5.221}, "sites": [["Ag", "3d", -0.0618, 0.2257, 0], ["Ag", "3d", 0.0267, 0.5574, 0.4187], ["Cu", "1a", 0, 0, 0.4601], ["Cu", "1b", "1/3", "2/3", 0.8857], ["Cu", "1c", "2/3", "1/3", 0.7793], ["F", "1a", 0, 0, 0.8177], ["F", "1b", "1/3", "2/3", 0.253], ["F", "3d", 0.0538, 0.8356, 0.2792], ["F", "3d", 0.2526, 0.8155, 0.7327], ["F", "3d", 0.4541, 0.1962, 0.5669], ["F", "3d", 0.5973, 0.1215, -0.0076]], "relaxed_in": "r²SCAN", "starting_structure": "a calculated one from the Alexandria database"}, "ground_state": {"method": "r²SCAN", "program": "dft", "energy_above_hull_meV_per_atom": 126}, "notes_on_the_results": {"notes": ["By their coarse meshes of k-points, the list's energies can be several meV off.", "The polarisation is averaged over about 0.1 eV, and is negative since it favours the minority spin.", "The crystal's relaxation moved far from the starting structure.", "This is the lowest state found from 27 collinear starts. The list's distances and energies, per Cu, are from rougher runs with fewer k-points, on the structure relaxed from parallel spins. With the two compared states relaxed and with the full k-points, the best other state lies 17.1 meV per Cu higher. The list leaves out further states, from +12.0 up.", "The Cu ions lie on a symmetry axis and, by a rough count from the net moment, may have their d level partly filled. Uniform strains that split it led to no clearly lower state, but no run started from a Jahn–Teller distortion that alternates from ion to ion. So r²SCAN could have missed a gap that needs such a distortion, or an order of the orbitals or charges.", "It is a half-metal, with its gap in the majority spin."]}}